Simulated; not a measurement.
{"formula": "C8H8O4Zn", "space_group": "P-1", "property": "refractive index and optical absorption", "method": {"name": "r²SCAN+rVV10 by independent particles, moved to HSE06's gap, without excitons, local fields, phonons or spin–orbit coupling", "program": "dft", "known_error": "In our tests on 54 crystals with direct gaps over 1.2 eV, it missed the refractive index measured below the gap by 3% on average, while Abbe numbers were about a quarter too high, and absorption near the edge was often only half the measured."}, "notes": ["Local fields would lower the index and the absorption most for light polarised perpendicular to its layers. In our tests on four layered semiconductors, that index less the one within the layers was 0.2 to 0.6 too high, so a large birefringence may be half the real one, and a small one many times too small or of the wrong sign.", "Coordinates of k are in the reciprocal axes of the conventional cell.", "The remaining notes are on the crystal's structure and ground state.", "The gap in r²SCAN+rVV10 is typically 20 to 30% too narrow, by our tests."], "structure": {"cell": {"a": 4.835, "b": 6.562, "c": 12.778, "alpha": 98.78, "beta": 101, "gamma": 94}, "sites": [["Zn", "2i", 0.2371, 0.3123, 0.4198], ["H", "2i", 0.0391, 0.103, 0.6959], ["H", "2i", 0.0447, 0.8905, 0.8324], ["H", "2i", 0.1097, 0.1598, 0.9972], ["H", "2i", 0.1678, 0.5103, 0.7668], ["H", "2i", 0.1996, 0.5136, 0.9742], ["H", "2i", 0.4127, 0.9384, 0.8785], ["H", "2i", 0.3402, 0.7543, 0.2013], ["H", "2i", 0.5084, 0.5789, 0.8474], ["C", "2i", 0.184, 0.1924, 0.9257], ["C", "2i", 0.2234, 0.0101, 0.8455], ["C", "2i", 0.2341, 0.3887, 0.9132], ["C", "2i", 0.2489, 0.0736, 0.7364], ["C", "2i", 0.3395, 0.4512, 0.8192], ["C", "2i", 0.3469, 0.8969, 0.6665], ["C", "2i", 0.4516, 0.27, 0.7541], ["C", "2i", 0.4895, 0.3348, 0.6489], ["O", "2i", 0.1786, 0.7427, 0.6155], ["O", "2i", 0.2954, 0.2711, 0.567], ["O", "2i", 0.2929, 0.5448, 0.3482], ["O", "2i", 0.3914, 0.0918, 0.3346]], "relaxed_in": "r²SCAN+rVV10", "starting_structure": "a measured one from the Crystallography Open Database"}, "values": {"refractive_index_at_long_wavelengths": 1.66, "electronic_permittivity": 2.77, "refractive_index_at_589_nm": 1.68, "refractive_index_at_589_nm_by_polarisation": {"at 33° from a": 1.63, "nearly perpendicular to the ab plane": 1.65, "at 36° from b": 1.76}, "birefringence_at_long_wavelengths": 0.122, "birefringence_at_589_nm": 0.133, "abbe_number": 45, "onset_of_direct_absorption_at_1_per_μm_eV": 5.64, "onset_above_band_gap_eV": 0.0, "onset_of_direct_absorption_at_10_per_μm_eV": 5.91, "direct_absorption_at_589_nm_per_μm": 0, "efficiency_of_an_ideal_solar_cell_0.5_μm_thick_by_direct_absorption_percent": 0.0}, "ground_state": {"method": "r²SCAN+rVV10", "program": "dft", "energy_above_hull_meV_per_atom": 151, "magnetic_order": "none"}, "notes_on_the_results": {"notes": ["Every transition is moved up by 0.97 eV, which makes the least direct gap 5.64 eV, as in HSE06. That is also its band gap.", "The transition across r²SCAN+rVV10's least direct gap, at the zone-boundary point k = (0, 0.5, −0.5), is allowed: its Kane energy 2|p|²/m is 1.63 eV, as a mean over polarisations.", "Some polarisation reaches 1 per μm at 5.64 eV, and at 6.29 eV all of them do, a spread of 0.65 eV. The first polarisation lies at 15° from b and the last at 24° from c, 89° apart.", "Up to 13 eV, the mean ε₂, smoothed, has 5 peaks, of which the lowest in energy and the most prominent are 1.3 at 6.1 eV, 2.1 at 7.1 eV, 3.1 at 7.9 eV and 2.5 at 8.7 eV.", "The onsets share the error of HSE06's gap. In our tests on crystals other than halides to which it gave 4 to 6 eV, HSE06 missed 14 measured band gaps by 0.4 eV on average, nearly always too narrow, and 28 edges of absorption by as much, either way.", "The remaining notes are on the crystal's structure and ground state.", "Its volume ends 7% smaller than in the measured structure from which it began. The calculation leaves out thermal and zero-point expansion."]}, "run_times": {"this_property": ["HSE06 single point with band energies (42 atoms, 18 k-points, bands at 6 k-points): 38 s on 16 vCPUs (AMD EPYC).", "r²SCAN+rVV10 single point with independent-particle optics, 2 runs (42 atoms, 48 k-points): 22 s (1 k-point for the optics, 67 empty bands) and 3.8 min (98 empty bands) on 16 vCPUs (AMD EPYC).", "Together these used 76 vCPU-minutes."]}}